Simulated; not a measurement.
{"formula": "Al2VO5", "space_group": "Cmcm", "property": "electric field gradients and quadrupole couplings", "method": {"name": "r²SCAN+U (U = 1 eV on V)", "program": "dft", "known_error": "In our tests on 74 crystals, none a known magnet or with a U, 83 quadrupole couplings lay typically 10% from the measured ones, but small ones can be far off, and in four salts with nearly degenerate d orbitals Fe's Mössbauer splittings were mostly 1.6 to 3 times too large."}, "notes": ["The gradients are for atoms at rest. Vzz is the tensor's principal value of largest size. A coupling is the size of eQVzz/h, for the isotope's tabulated quadrupole moment Q (Stone, IAEA, INDC(NDS)-0833, 2021). A site's number counts its element's sites in the structure's order.", "The gradients are those of the magnetic state, whose order, uneven filling of the orbitals or slight distortion can give a site a gradient or an asymmetry that the structure's symmetry forbids. Where it makes a site's atoms differ, the largest is given. An NQR line leaves out the hyperfine field of that order, which would split it.", "The remaining notes are on the crystal's structure and ground state.", "r²SCAN+U can choose the wrong magnetic order, or give one to a crystal that really has none.", "A U can give moments to a compound with one d electron that really has none, as it does the metal SrVO₃, and VO₂, whose ions really pair."], "caution": "Some of these results are doubtful; see the notes after them.", "values": {"sites": {"Al": {"Vzz_1e21_V_per_m2": -2.15, "asymmetry": 0.98, "isotope": "27Al", "quadrupole_coupling_size_MHz": 7.64, "highest_NQR_line_MHz": 2.03}, "V": {"Vzz_1e21_V_per_m2": 11.3, "asymmetry": 0.28, "isotope": "51V", "quadrupole_coupling_size_MHz": 14.2, "highest_NQR_line_MHz": 3.01}, "O1": {"Vzz_1e21_V_per_m2": 3.68, "asymmetry": 0.54, "isotope": "17O", "quadrupole_coupling_size_MHz": 2.28, "highest_NQR_line_MHz": 0.65}, "O2": {"Vzz_1e21_V_per_m2": -3.01, "asymmetry": 0.58, "isotope": "17O", "quadrupole_coupling_size_MHz": 1.86, "highest_NQR_line_MHz": 0.528}, "O3": {"Vzz_1e21_V_per_m2": -2.13, "asymmetry": 0.75, "isotope": "17O", "quadrupole_coupling_size_MHz": 1.32, "highest_NQR_line_MHz": 0.364}}}, "structure": {"cell": {"a": 3.546, "b": 9.329, "c": 9.71}, "sites": [["Al", "8f", 0, 0.1411, 0.0552], ["V", "4c", 0, 0.8209, 0.25], ["O", "4c", 0, 0.2468, 0.25], ["O", "8f", 0, 0.0451, 0.6158], ["O", "8f", 0, 0.3122, 0.569]], "relaxed_in": "r²SCAN+U (U = 1 eV on V)", "starting_structure": "a calculated one from the Alexandria database"}, "ground_state": {"method": "r²SCAN+U", "program": "dft", "energy_above_hull_meV_per_atom": 39, "magnetic_order": "ferromagnetic", "kind_of_order_is_decided_in_this_method": false}, "notes_on_the_results": {"notes": ["By Löwdin's projections, Al's p orbital along the axis of Vzz holds 0.43 electrons, and the two across it 0.41 each on average. These counts move charge from anions to cations, so they compare only between sites with like neighbours, and to about 0.03 electron. In our tests an imbalance of under 0.2 electron followed the gradient poorly.", "Where the asymmetry is near 1, Vzz's sign and axis say little.", "The remaining notes are on the crystal's structure and ground state.", "The magnetic order is undecided, since the lowest states are too close to rank with confidence.", "The gap depends on the order: in r²SCAN+U and on the same k-points, another state, with opposed spins and no net moment, has a gap that is 0.11 eV wider.", "The electrons with a U may settle in several states, and this is the lowest that a search found in this cell."]}, "run_times": {"this_property": ["r²SCAN+U single point with electric field gradients (16 atoms, 320 k-points, spin-polarised): 22 s on 16 vCPUs (AMD EPYC).", "r²SCAN+U single point (16 atoms, 320 k-points, spin-polarised): 27 s on 16 vCPUs (AMD EPYC).", "Together these used 13 vCPU-minutes."]}}